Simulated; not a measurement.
{"formula": "RbBi2CuBr8", "space_group": "P-1", "property": "relaxed structure and formation energy", "method": {"name": "r²SCAN+rVV10", "program": "dft", "known_error": "On layered crystals in our tests, it missed measured formation enthalpies by 0.08 eV per atom and volumes by 1.9% on average. Its competing phases and elements may have used any of our builds. Put on one zero, their energies agreed within 0.13 meV per atom in nine of ten, but about one magnetic run in fifty ended in another state."}, "notes": ["The values with spin–orbit coupling rest on a further run, with no atom moved. All the others leave it out. In our tests on four compounds of Pb, formation energies lay 0.12 eV per atom below measured enthalpies on average without the coupling, and 0.03 below with it.", "The hull is built from a list of measured and predicted phases of these elements, in the same method. Most of those were relaxed by a learned potential and then loosely by DFT, which in a few left the potential's cell as it was.", "In our tests the cohesive energies of 22 transition metals missed by 0.4 eV per atom on average, and a compound carries its elements' errors in proportion.", "Without spin–orbit coupling, which lowers free atoms of Tl, Pb, Bi and Po, the cohesive energy is too high.", "A label such as Br1 counts that element's sites, in the structure's order.", "The formation energy is relative to bcc Rb, rhombohedral Bi, fcc Cu and solid Br₂.", "Our list of phases has no other structure of this formula, so none was compared.", "r²SCAN binds monovalent Cu in halides too weakly against divalent Cu and the metal, by 0.3 to 0.5 eV for each Cu atom in our tests against measurement. So it makes the real CuCl, CuBr and CuI unstable, and halides with less Cu too stable.", "r²SCAN+rVV10 puts Cu's and Ag's filled d levels too high, so such a compound's gap is typically 1 to 2 eV too narrow, and can close.", "With spin–orbit coupling a gap in r²SCAN+rVV10 is usually too narrow, so it needn't be nearer the real one than the gap without."], "structure": {"cell": {"a": 6.59, "b": 8.447, "c": 8.36, "alpha": 82.82, "beta": 65.29, "gamma": 90.3}, "sites": [["Rb", "1a", 0, 0, 0], ["Bi", "2i", 0.0106, 0.2598, 0.4815], ["Cu", "1c", 0, 0.5, 0], ["Br", "2i", 0.2079, 0.6944, 0.7809], ["Br", "2i", 0.274, 0.0151, 0.2735], ["Br", "2i", 0.2702, 0.5467, 0.2623], ["Br", "2i", 0.2876, 0.2543, 0.6436]], "relaxed_in": "r²SCAN+rVV10", "before_relaxation": {"source": "a calculated one from the Alexandria database", "space_group": "P-1", "cell": {"a": 7.541, "b": 8.655, "c": 8.76, "alpha": 79.36, "beta": 67.93, "gamma": 88.83}, "sites": [["Rb", "1a", 0, 0, 0], ["Bi", "2i", 0.0235, 0.2585, 0.4784], ["Cu", "1c", 0, 0.5, 0], ["Br", "2i", 0.1734, 0.6908, 0.7842], ["Br", "2i", 0.2283, 0.0054, 0.2923], ["Br", "2i", 0.2286, 0.5645, 0.2902], ["Br", "2i", 0.2784, 0.2284, 0.6306]]}}, "values": {"formation_energy_eV_per_atom": -0.884, "energy_above_hull_meV_per_atom": 70, "cohesive_energy_eV_per_atom": 2.71, "band_gap_eV": 1.37, "gap_is_direct": false, "least_direct_gap_eV": 1.44, "density_g_per_cm3": 4.79, "volume_Å3_per_atom": 34.88, "magnetic_order": "none", "formation_energy_with_spin_orbit_eV_per_atom": -0.824, "band_gap_with_spin_orbit_eV": 0.88, "least_direct_gap_with_spin_orbit_eV": 0.94, "dimensions_of_bonding": 2, "is_polar": false, "nearest_neighbours_Å": {"Cu–Br": 2.25, "Bi–Br": 2.69, "Rb–Br": 3.27}, "neighbours": {"Rb": "6 Br (2 at 3.27, 2 at 3.32 and 2 at 3.47 Å) [RbBr₆ octahedron, angles 75 to 105°]", "Bi": "6 Br at 2.69 to 3.08 Å [BiBr₆ octahedron, uneven bonds, angles 82 to 100°]", "Cu": "4 Br (2 at 2.25 and 2 at 3.41 Å, the nearest two 180° apart) [CuBr₄, flat, with angles of 85, 95 and 180°; 2 more Br at 3.69 Å]", "Br1": "1 Cu at 2.25 Å, 1 Bi at 3.08 Å and 1 Rb at 3.32 Å", "Br2": "2 Bi at 2.94 and 2.95 Å (95° apart) and 1 Rb at 3.47 Å", "Br3": "2 Bi at 2.88 and 2.90 Å (91° apart) and 1 Cu at 3.41 Å", "Br4": "1 Bi at 2.69 Å and 1 Rb at 3.27 Å"}, "lowest_mixture_of_other_formulas": [{"formula": "BiBr3", "space_group": "C2/m", "share_of_atoms": 0.444, "formation_energy_eV_per_atom": -0.814, "structure_is_from": "the Materials Project"}, {"formula": "Rb3Bi2Br9", "space_group": "P2_1/c", "share_of_atoms": 0.389, "formation_energy_eV_per_atom": -1.372, "structure_is_from": "the Materials Project"}, {"formula": "Cu3Br4", "space_group": "P-43m", "share_of_atoms": 0.146, "formation_energy_eV_per_atom": -0.405, "structure_is_from": "OQMD"}, {"formula": "Cu", "share_of_atoms": 0.021}], "energy_above_that_mixture_meV_per_atom": 70}, "notes_on_the_results": {"notes": ["DFT reaches this structure both by itself and after a learned potential has taken the relaxation's first steps. No distortion of lower symmetry was looked for, except any that an order of spins or orbitals brings, so the crystal may be unstable against one.", "Through its 6 Br, Bi shares edges with 2 Bi and 1 Cu, and a corner with 1 Cu. Through its 4 Br, Cu shares edges with 2 Bi, and corners with 2 Bi. That count leaves out Rb.", "The strongest bonds, judged by their lengths, form layers, and the shortest contact between those is Br–Br at 3.68 Å.", "No moments survive from a start with parallel spins.", "The band gap is indirect, from the zone-boundary point k = (0, 0.5, 0) to the zone-boundary point k = (0, 0, 0.5). The least direct gap lies at the zone-boundary point k = (0, 0, 0.5). Here k is in the reciprocal axes of the conventional cell."]}, "run_times": {"relaxation_and_ground_state": ["The learned potential PET-MAD, first guess at the structure, which DFT may not use (12 atoms): 17 s on 4 vCPUs (AMD EPYC).", "r²SCAN+rVV10 single point, 2 runs (12 atoms, spin-polarised): 12 s (24 k-points) and 13 s (3×3×3 k-mesh) on 16 vCPUs (Intel Xeon).", "r²SCAN+rVV10 single point (12 atoms, 18 k-points): 13 s on 4 vCPUs (Intel Xeon).", "r²SCAN+rVV10 relaxation, 4 runs (12 atoms): from 5 s (18 k-points, 2 steps) to 29 s (24 k-points, 11 steps) on 16 vCPUs (Intel Xeon), summing to 64 s.", "r²SCAN+rVV10 single point with band energies, 3 runs (12 atoms, 24 k-points): from 5 s (bands at 15 k-points) to 15 s (bands at 124 k-points) on 16 vCPUs (Intel Xeon), summing to 34 s.", "r²SCAN+rVV10+SOC single point with band energies, 2 runs (12 atoms, 18 k-points): 10 s (bands at 12 k-points) and 14 s (with a search for the band edges over many further k-points) on 16 vCPUs (Intel Xeon).", "Together these used 41 vCPU-minutes."]}}